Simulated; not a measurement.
{"formula": "Ba3Sb2P", "space_group": "P-62m", "property": "effective masses", "method": {"name": "r²SCAN+rVV10 without spin–orbit coupling or phonons, as the bare bands' conductivity masses, averaged over each edge's carriers at 300 K", "program": "The DFT code and BoltzTraP2 26.3.1", "known_error": "In our tests against HSE06 with spin–orbit coupling, r²SCAN's mean masses were 8% off for the electrons of 12 semiconductors and 13% off for the holes of nine, which were mostly too light."}, "notes": ["A carrier's mass is the harmonic mean over directions.", "The distance to the next band is the least at one k-point, among the states within 0.1 eV of the edge.", "Spin–orbit coupling on its heavy atoms can change the masses markedly.", "Spin–orbit coupling splits a degenerate valence top, and can make the holes' density-of-states mass lighter.", "The remaining notes are on the crystal's structure and ground state.", "Without spin–orbit coupling, a narrow gap in r²SCAN+rVV10 of a compound of Sb, Te, Hg or Tl can be too wide as well as too narrow.", "With spin–orbit coupling a gap in r²SCAN+rVV10 is usually too narrow, so it needn't be nearer the real one than the gap without."], "values": {"electron_mass_mₑ": 0.22, "electron_masses_by_direction_mₑ": {"in the ab plane": 2.0, "along c": 0.078}, "electron_density_of_states_mass_mₑ": 0.58, "effective_density_of_conduction_states_at_300_K_per_cm3": 1.1e+19, "conduction_bottom_at": "A", "distance_to_the_next_conduction_band_eV": 0.23, "hole_mass_mₑ": 0.77, "hole_masses_by_direction_mₑ": {"in the ab plane": 1.2, "along c": 0.46}, "hole_density_of_states_mass_mₑ": 1.2, "effective_density_of_valence_states_at_300_K_per_cm3": 3.4e+19, "valence_top_at": "Γ", "distance_to_the_next_valence_band_eV": 0.0}, "structure": {"cell": {"a": 8.974, "c": 6.753}, "sites": [["Ba", "3f", 0.2897, 0, 0], ["Ba", "3g", 0.6623, 0, 0.5], ["Sb", "4h", "1/3", "2/3", 0.2134], ["P", "2e", 0, 0, 0.3303]], "relaxed_in": "r²SCAN+rVV10", "starting_structure": "a calculated one from the Open Quantum Materials Database"}, "ground_state": {"method": "r²SCAN+rVV10", "program": "dft", "energy_above_hull_meV_per_atom": 28, "magnetic_order": "none"}, "notes_on_the_results": {"notes": ["Two bands meet at the valence top, to within 5 meV."]}, "run_times": {"this_property": ["r²SCAN+rVV10 single point with band energies, 6 runs (12 atoms, 80 k-points): from 10 s (bands at 20 k-points) to 42 s (bands at 320 k-points) on 16 vCPUs (AMD EPYC), summing to 2.8 min.", "BoltzTraP2, band interpolation and Boltzmann transport (12 atoms, 6 bands, 515 irreducible k-points): 12 s on 4 vCPUs (AMD EPYC).", "Together these used 45 vCPU-minutes."]}}